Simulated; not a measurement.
{"subject": "anatase TiO₂ with Hf on 3.12% of the Ti sites (9.1×10²⁰ cm⁻³)", "series": ["Dopants on 3.12% of the Ti sites of anatase TiO₂ (9.1×10²⁰ cm⁻³)", "Hf on Ti in anatase TiO₂"], "host": {"name": "anatase TiO₂", "space_group": "I4_1/amd", "conventional_vectors_ang": {"a": [3.778, 0.0, 0.0], "b": [0.0, 3.778, 0.0], "c": [0.0, 0.0, 9.58]}, "about": "Its lattice was relaxed beforehand in our DFT code, with r²SCAN.", "conduction_edge_at": "Γ", "valence_edge_at": "0.86 of the way from Γ to X"}, "cell": {"about": "One neutral dopant in a periodic cell with the undoped lattice, so the dopants form an ordered array, all of them substitutional, with no pairs, clusters or compensating defects. It doesn't show whether so much can be dissolved, or how much of it would be active in a real sample. In particular, one neutral dopant can't form a negative DX centre by taking another's electron.", "formula": "Ti31O64Hf", "nearest_dopants_apart_ang": 10.7, "vectors_ang": [[-7.555, -7.555, 0.0], [7.555, -7.555, 0.0], [0.0, -7.555, 9.58]]}, "structure": {"method": "r²SCAN in VASP 6.6.1 (our patched build), on a k-mesh of 3×3×3, through Γ, with our own optimiser. PBEsol first relaxed 6 starts with no symmetry in a cell of 96 atoms: the dopant on its site, with its neighbours moved out or in, with a bond broken in either of two ways, and shaken. r²SCAN then relaxed the lowest few there, each with the symmetry that it nearly had, and the best once more with no symmetry and a bond stretched. A form with less symmetry is taken only if it's lower by about 0.03 eV. In r²SCAN, a dopant whose valence differs from the replaced atom's began with a moment, and unless one is given lost it, or was lower without it. A hybrid's own relaxation, which wasn't run, might trap a carrier that this leaves free.", "site": "Ti site, beside 6 O", "point_group": "-42m", "keeps_the_site's_symmetry": true, "dopant's_move_ang": 0.0, "bonds_ang": ["O 2.011", "O 2.011", "O 2.011", "O 2.011", "O 2.084", "O 2.084"], "the_replaced_atom's_bonds_ang": ["O 1.932", "O 1.932", "O 1.932", "O 1.932", "O 1.988", "O 1.988"], "atoms_near_the_dopant_ang": ["Hf 0.000 0.000 0.000", "O 0.000 -1.957 -0.464", "O 1.957 0.000 0.464", "O -1.957 0.000 0.464", "O 0.000 1.957 -0.464", "O 0.000 0.000 -2.084", "O 0.000 0.000 2.084", "Ti -1.915 0.000 2.440", "Ti 0.000 -1.915 -2.440", "Ti 1.915 0.000 2.440", "Ti 0.000 1.915 -2.440", "Ti 3.809 0.000 0.012", "Ti 0.000 -3.810 -0.012", "Ti -3.810 0.000 0.012", "Ti 0.000 3.810 -0.012", "O 1.903 -1.892 2.809", "O 1.892 -1.903 -2.809", "O -1.903 1.892 2.809", "O -1.892 1.903 -2.809", "O -1.892 -1.903 -2.809", "O -1.903 -1.892 2.809", "O 1.892 1.903 -2.809", "O 1.903 1.892 2.809"]}, "lattice_strain": {"method": "r²SCAN in VASP 6.6.1 (our patched build): the doped cell's stress, less the undoped cell's and corrected for the plane waves' cutoff and the forces left on its atoms, over the host's stiffness. This is the strain that would free the cell, to first order, averaged over the dopant's orientations. It includes the free carriers' own effect. The bands below are at the undoped lattice, and the gap's further change is the undoped host's under this strain, in r²SCAN.", "known_error": "Against measured lattices, for 17 dopants in Si, Ge, diamond, GaAs, GaSb and two oxides, the median error in the strain over the dopants' density was 0.25 Å³, or 9%, with every sign right, which passed our check. In those oxides, Nb's in SrTiO₃ was 1% too large, and Sn's in In₂O₃ 37% too small. It has no layered host.", "mean_linear_strain_percent": 0.219, "by_axis_percent": {"across c": 0.151, "along c": 0.354}, "linear_strain_over_the_dopants'_density_ang3": 2.39, "gap's_further_change_eV": 0.0}, "bands": {"method": "Each method is a self-consistent run in VASP 6.6.1 (our patched build) on the structure above, with a Gaussian smearing of 0.08 eV and no spin–orbit coupling. Our own script unfolds its orbitals by projecting them on the host's Bloch states. A doped cell's band edge is where most of the weight of the host's edge state has gone, so the dopant's own states may lie in the gap beyond it. Where the dopant splits degenerate states, an edge or valley is the mean of those that fold onto one k-point of the cell. Changes are from the same cell with no dopant, and an edge's own shift is against the mean potential at the cores of the host's atoms beyond the dopant's neighbours. A share on an atom is that of the weight within all the atoms' spheres. Carriers count as free where over half of their orbital (or 35%, if that gives a whole number of them) lies on the host's few states nearest the edge, or nearly all on its nearest dozen, and the edge itself holds some. Two filled orbitals that share one such state evenly count as one. The plane waves reach 430 eV, with the PAW files Hf_pv, O_GW and Ti_sv. The array folds host states near the conduction edge onto each other, and the dopant's self-consistent potential mixes them. The scattering potential is the root-mean-square matrix element between those that first become nearly level, about 0.12 eV from the edge and 0.66 Å⁻¹ apart, times the cell's volume. Where a second band is nearly level at the same wavevector, the mean includes the element with it too, which may be zero by symmetry. In the Born approximation the rate of scattering between them goes as its square. It isn't a mobility, and says nothing of scattering between other states. It's left out where the dopant mixes them strongly with further levels.", "known_error": "For 11 isovalent dopants in tetrahedral hosts and In₂O₃, HSE06's change of gap, with the lattice free, always had the measured sign, and a median error of 0.02 eV, or 18% (15 to 34% in the meta-GGAs). It missed our check on the differences between one host's dopants. In our tests on F in ZnO and Al in Si, a cutoff of 620 eV with finer grids moved the meta-GGAs' change of gap, Fermi level and mass by at most 1%. For Al in 54 atoms of Si, a finer k-mesh moved HSE06's by 3%, 1% and under 1%. The array's shape matters. For 147 dopants in two shapes of cell, scaled to one concentration, r²SCAN's change of gap differed by a median of 0.012 eV (28% of it), and for one in ten by over 0.04 eV, or more than its own size.", "r²SCAN, a meta-GGA": {"k_mesh": "4×4×4, shifted off Γ", "spin": "It was run without spin.", "outcome": "It gives no free carriers.", "undoped_gap_eV": 2.548, "gap_change_eV": 0.032, "conduction_edge": {"shift_eV": 0.022, "weight_kept_percent": 97, "on_the_dopant_percent": 0.5}, "valence_edge": {"shift_eV": -0.01, "weight_kept_percent": 99, "on_the_dopant_percent": 0.2}, "gap_between_the_cell's_filled_and_empty_bands_at_the_k_points_run_eV": 2.575, "conduction_band_at_the_level_that_one_electron_for_each_dopant_would_reach": {"slope_over_the_undoped_band's": 1.0, "at_each_pair_of_k_points": [1.0, 0.99, 1.0, 1.0], "with_only_the_seven_nearest_put_down_to_the_array": 0.99, "with_the_array's_own_slowing": 0.98, "weight_kept_percent": 95, "on_the_dopant_percent": 0.4, "on_the_replaced_atom_when_undoped_percent": 3.0}, "scattering_potential_for_electrons_eV_ang3": 39.0}, "TASK, a meta-GGA made for band gaps": {"k_mesh": "4×4×4, shifted off Γ", "spin": "It was run without spin.", "outcome": "It gives no free carriers.", "undoped_gap_eV": 2.99, "gap_change_eV": 0.038, "conduction_edge": {"shift_eV": 0.028, "weight_kept_percent": 97, "on_the_dopant_percent": 0.4}, "valence_edge": {"shift_eV": -0.01, "weight_kept_percent": 99, "on_the_dopant_percent": 0.2}, "gap_between_the_cell's_filled_and_empty_bands_at_the_k_points_run_eV": 3.022, "conduction_band_at_the_level_that_one_electron_for_each_dopant_would_reach": {"slope_over_the_undoped_band's": 1.0, "at_each_pair_of_k_points": [0.99, 0.99, 1.0, 1.0], "with_only_the_seven_nearest_put_down_to_the_array": 0.99, "with_the_array's_own_slowing": 0.98, "weight_kept_percent": 95, "on_the_dopant_percent": 0.3, "on_the_replaced_atom_when_undoped_percent": 3.0}, "scattering_potential_for_electrons_eV_ang3": 40.0}, "LAK, a meta-GGA made for gaps and bonding": {"k_mesh": "4×4×4, shifted off Γ", "spin": "It was run without spin.", "outcome": "It gives no free carriers.", "undoped_gap_eV": 2.745, "gap_change_eV": 0.032, "conduction_edge": {"shift_eV": 0.022, "weight_kept_percent": 97, "on_the_dopant_percent": 0.4}, "valence_edge": {"shift_eV": -0.01, "weight_kept_percent": 99, "on_the_dopant_percent": 0.2}, "gap_between_the_cell's_filled_and_empty_bands_at_the_k_points_run_eV": 2.772, "conduction_band_at_the_level_that_one_electron_for_each_dopant_would_reach": {"slope_over_the_undoped_band's": 1.0, "at_each_pair_of_k_points": [1.0, 0.99, 1.0, 1.0], "with_only_the_seven_nearest_put_down_to_the_array": 0.99, "with_the_array's_own_slowing": 0.98, "weight_kept_percent": 95, "on_the_dopant_percent": 0.4, "on_the_replaced_atom_when_undoped_percent": 3.0}, "scattering_potential_for_electrons_eV_ang3": 39.0}, "no_result": {"HSE06": "It wasn't run in this cell."}, "agreement": "The methods agree on the number of free carriers. At the undoped lattice the gap widens in r²SCAN, TASK and LAK."}, "run_times": ["PBEsol relaxation of a doped cell in VASP, 6 runs (96 atoms): 834 to 2,082 s each on 8 vCPUs (Intel Xeon).", "r²SCAN relaxation of a doped cell in VASP, 2 runs (96 atoms): 715 to 5,452 s each on 32 vCPUs (Intel Xeon).", "r²SCAN stress of the doped cell in VASP (96 atoms): 3,551 s on 32 vCPUs (Intel Xeon).", "r²SCAN stress of the undoped cell in VASP (96 atoms): 2,787 s on 32 vCPUs (AMD EPYC).", "r²SCAN bands of the doped cell in VASP (96 atoms): 1,892 s on 32 vCPUs (Intel Xeon).", "r²SCAN bands of the undoped cell in VASP (96 atoms): 1,508 s on 32 vCPUs (AMD EPYC).", "TASK bands of the doped cell in VASP (96 atoms): 2,233 s on 32 vCPUs (AMD EPYC).", "TASK bands of the undoped cell in VASP (96 atoms): 3,319 s on 32 vCPUs (AMD EPYC).", "LAK bands of the doped cell in VASP (96 atoms): 1,675 s on 32 vCPUs (AMD EPYC).", "LAK bands of the undoped cell in VASP (96 atoms): 1,827 s on 32 vCPUs (AMD EPYC)."]}